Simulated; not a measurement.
{"formula": "Zr5ZnAl4", "space_group": "P4/mmm", "property": "plasma frequency and Fermi velocity", "method": {"name": "r²SCAN", "program": "The DFT code and BoltzTraP2 26.3.1", "known_error": "In our tests on 28 metals, its plasma frequencies missed the measured ones by 13% in the median and were mostly too high, most of all in the magnets Fe and FeSn, at 1.7 and 2.6 times the measured."}, "notes": ["BoltzTraP2 interpolated the bands from 288 irreducible k-points. The sums over the Fermi surface are at 300 K, without spin–orbit coupling. The plasma frequency is Drude's, unscreened. All electrons are taken to have one mean free path λ, which isn't calculated. Correlations that make electrons heavier are left out.", "These are the figures of the magnetic order that is given, and can change much with that order."], "caution": "The crystal's structure or ground state is in some doubt; see the notes after the results.", "values": {"plasma_frequency_eV": 4.5, "rms_fermi_velocity_1e5_m_per_s": 4.45, "resistivity_times_mean_free_path_1e-16_ohm_m2": 11.5, "lowest_plasma_frequency_eV": 3.04, "highest_plasma_frequency_eV": 5.08, "resistivity_times_mean_free_path_along_best_axis_1e-16_ohm_m2": 9.06, "resistivity_times_mean_free_path_along_worst_axis_1e-16_ohm_m2": 25.5, "spin_polarisation_of_current_percent": 8}, "structure": {"cell": {"a": 3.04, "c": 20.605}, "sites": [["Zr", "1a", 0, 0, 0], ["Zr", "2g", 0, 0, 0.203], ["Zr", "2g", 0, 0, 0.4038], ["Zn", "1d", 0.5, 0.5, 0.5], ["Al", "2h", 0.5, 0.5, 0.1014], ["Al", "2h", 0.5, 0.5, 0.3038]], "relaxed_in": "r²SCAN", "starting_structure": "a calculated one from the Alexandria database"}, "ground_state": {"method": "r²SCAN", "program": "dft", "energy_above_hull_meV_per_atom": 75, "magnetic_order": "ferromagnetic", "kind_of_order_is_decided_in_this_method": false}, "notes_on_the_results": {"notes": ["The plasma frequency is 5.08 eV in the ab plane and 3.04 along c, with a root mean square of 4.50.", "The resistivity times λ is 9.06 × 10⁻¹⁶ Ω m² in the ab plane and 25.5 along c, with a harmonic mean of 11.5.", "The mean plasma frequency is 3.31 eV for the majority spin and 3.06 eV for the minority spin, which add in squares. In these sums the two spins have 0.39 and 0.36 states per eV and atom, with root-mean-square velocities of 4.54 and 4.37 × 10⁵ m/s. With one relaxation time, the current's spin polarisation is 8%, in favour of the majority spin.", "The remaining notes are on the crystal's structure and ground state.", "The magnetic order is undecided, since the lowest states are too close to rank with confidence. DFT often gives a metal weak moments that the real one lacks, so this one's may not be real."]}, "run_times": {"this_property": ["r²SCAN single point with band energies, 5 runs (10 atoms, 512 k-points, spin-polarised): from 13 s (bands at 63 k-points) to 32 s (bands at 320 k-points) on 16 vCPUs (AMD EPYC), summing to 1.8 min.", "BoltzTraP2, band interpolation and Boltzmann transport, 3 runs (10 atoms, 15 bands): from 9 s (63 irreducible k-points) to 12 s (288 irreducible k-points) on 4 vCPUs (AMD EPYC), summing to 30 s.", "Together these used 31 vCPU-minutes."]}}